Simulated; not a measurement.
{"film": "amorphous In–Ga oxide (In:Ga = 1:1)", "defect": "two H in an oxygen vacancy", "method": "Plane-wave PAW DFT in VASP 6.6.1, with the potentials In_d, Ga_d_GW, Zn, O and H, at 450 eV, in a periodic amorphous cell of about 72 metal atoms, made self-consistent at the one k-point (¼, ¼, ¼). Each run begins with a rough one in PBEsol, which in a charged cell gives a BRMIX warning, as it starts from neutral atoms. Every run is a single point at a structure that r²SCAN relaxed in our DFT code, in a cell that a learned potential had quenched. A defect's structure is a minimum from a search about one site. It needn't be the lowest there, nor its charge the stable one. The cell has one defect for about 100 O, and a uniform background cancels any charge. Its O are matched to the perfect film's by the least movement, which also names any vacant site, and a distance from the defect is from the nearest of that site and its H. r²SCAN and LAK are meta-GGAs, and HSE06 is a screened hybrid. A shift is a core electron's binding energy, as XPS sees it, less its element's mean in the perfect cell. An initial-state shift has no hole, and is that of the depth of r²SCAN's 1s level, for the metals too. A shift with the hole comes from the cost in total energy of taking an electron from one atom's O 1s, In 3d, Ga 2p or Zn 2p shell and out of the cell, while the valence electrons relax, without spin, and the atoms and the other core electrons are held. That cost less the 1s level's depth is set against its mean over eight O, or two atoms of that metal, drawn at random from the perfect cell, and the difference is added to the initial-state shift. A defect's cell is aligned with the perfect one on the levels of the half of the atoms that lie furthest from the defect. The atoms described are any hydroxyl's O, the nearest metal to any H on metal and, where electrons are trapped, the nearby metal or pair of metals whose spheres gain most s electrons in r²SCAN. Beside an H, those must also match the metals that hold the electrons in our DFT code. If that leaves no O or no metal, the most changed one is added, which is that within 4 Å whose 1s level the defect moves most, up or down. In, Ga and Zn count as bonded to O within 2.65, 2.35 and 2.5 Å, and to H within 2.45, 2.2 and 2.25, and H to O within 1.3.", "film's_making": "The film is modelled by 8 cubic, periodic and stoichiometric cells of 180 atoms, with no surface and no hydrogen of their own. A learned potential cooled each from a melt, at 10 K/ps from 1,900 to 700 K, at no pressure. r²SCAN relaxed the cells to zero pressure, though a cube keeps a shear stress of about 1 GPa, and aged them: it put a vacancy (neutral, and +2) or a proton at each O, or a hydride beside each metal atom, relaxed, undid that and relaxed again, and kept any form that was over 0.04 eV lower with no O–O or metal–metal bond. A wider search can still find lower ones. A sputtered or ALD film isn't made so, and its structure may differ.", "known_errors": "An initial-state shift can have the wrong sign beside a defect: in our first 450 or so defects, r²SCAN's hole added 0.4 to 1.0 eV at a hydroxyl, and took 0.3 to 1.0 eV from a metal with trapped electrons, 0.2 ± 0.1 from a hydride's metal and 0.1 ± 0.2 from an O beside a vacancy. Beside a charged defect that was alone, with no free carriers, the shifts would be roughly 0.2 eV higher for each positive charge and lower for each negative one, which can be 100% of them, and that isn't added. The few drawn atoms leave the zero of the shifts with a hole unsure by about 0.04 eV, or 8% of a shift of 0.5 eV. In five defects' cells, a cutoff of 600 eV or four k-points moved r²SCAN's shifts by at most 0.01 eV, or 2% of their mean size. Between gases, such shifts were within about 5% of those of PySCF with all electrons, though each metal had only two or three gases. No larger cell was tried, and no second code has repeated a film.", "lab_check": "Against hydroxyls' measured O 1s shifts in eight crystalline hydroxides and oxyhydroxides, r²SCAN's were 14% (0.16 eV) off on average, mostly too small, which passes our bar of 25%. LAK's and HSE06's were 12% off. In amorphous InGaZnO₄, ZnGa₂O₄ and ZnAl₂O₄, seven separations of O 1s from a metal's line, less the same in that metal's own oxide, were 92% (0.23 eV) off in r²SCAN, which misses that bar, though the sources themselves scatter by 0.1 to 0.3 eV. The shifts of metal–metal bonds in GaSe and InSe had the right sign and were 33% too small, but are too few for a test. No shift at a vacancy or a hydride was checked.", "series": "XPS shifts: pairs of H in oxygen vacancies in amorphous In–Ga oxide (In:Ga = 1:1)", "cell": {"name": "cell 4, site 131", "atoms_with_no_defect": "In36 Ga36 O108", "side_Å": 13.31, "film's_density_g/cm³": 6.02}, "charge": "0", "hydrogen_is": "two H on metals", "metals_about_the_vacant_site_in_the_perfect_film": "In2Ga", "atoms_within_4_Å_of_the_defect_or_described_below,_by_their_numbers_in_this_cell,_xyz_in_Å": "the vacant site: -1.22 1.17 -1.47; H 179: 0.00 0.00 0.00; H 180: -1.41 1.44 -1.67; Ga 51: -1.16 2.35 -2.98; In 29: -0.28 1.72 0.36; In 7: -2.87 -0.06 -0.68; O 100: -2.25 0.91 1.16; O 150: -4.10 1.11 -1.92; O 103: 1.32 2.27 -0.91; O 115: -2.04 -1.83 0.57; O 131: 1.60 -0.52 -2.26; O 127: -1.48 4.12 -2.56; O 148: -2.35 1.95 -4.33; O 109: 0.35 1.85 -3.90; O 136: 2.36 -0.24 1.68; O 90: 0.25 -1.18 2.65; Ga 54: 1.08 0.46 2.80; In 10: -0.67 -2.99 -0.50; O 121: -1.37 3.51 0.65; Ga 48: 2.40 1.02 -1.72; O 80: 0.67 2.12 2.23; In 35: -1.84 -0.89 2.40; Ga 61: 1.70 -2.10 1.70; O 140: -2.57 -1.76 -1.94; O 114: -1.18 -0.64 -4.35; Ga 46: -3.14 4.64 -2.01; O 142: 2.66 -2.53 0.12; O 117: 0.39 -3.47 1.29; In 14: 0.87 -0.24 -4.22; O 139: -4.15 3.86 -0.67; Ga 62: -1.61 0.74 -5.50; O 144: 0.51 -3.25 -2.11; In 0: 2.44 -2.37 -1.94; O 105: 3.87 0.57 -0.74; In 31: -3.11 2.83 1.65; Ga 47: -2.36 -1.92 -3.75", "atoms": [{"line": "O 1s of atom 140", "is": "the most changed O within 4 Å", "neighbours_(and_how_many_O_each_metal_has)": "Ga at 1.82 Å (4 O), In at 2.13 Å (5 O), In at 2.34 Å (6 O)", "from_the_defect_Å": 3.25, "in_the_perfect_film": "Ga at 1.80 Å (4 O), In at 2.14 Å (6 O), In at 2.22 Å (6 O)", "moved_from_there_Å": 0.24, "initial-state_shift_in_r²SCAN_eV": -0.2, "of_which_the_change_from_the_perfect_film_eV": 0.43, "shift_with_the_hole_eV": {"r²SCAN": -0.33, "LAK": -0.34, "HSE06": -0.35}}, {"line": "In 3d of atom 29", "is": "the nearest metal to an H on metal", "neighbours": "O at 2.12, 2.12, 2.14 and 2.27 Å; H at 1.78 and 2.34 Å; nearest metal Ga at 3.07 Å", "from_the_defect_Å": 1.78, "in_the_perfect_film": "O at 2.09, 2.09, 2.09, 2.13 and 2.17 Å; nearest metal Ga at 3.21 Å", "moved_from_there_Å": 0.19, "initial-state_shift_in_r²SCAN_eV": 0.02, "of_which_the_change_from_the_perfect_film_eV": 0.02, "shift_with_the_hole_eV": {"r²SCAN": -0.14, "LAK": -0.14, "HSE06": -0.17}}, {"line": "Ga 2p of atom 51", "is": "the nearest metal to an H on metal", "neighbours": "O at 1.84, 1.85 and 1.85 Å; H at 1.61 Å; nearest metal Ga at 3.02 Å", "from_the_defect_Å": 1.61, "in_the_perfect_film": "O at 1.83, 1.85, 1.85 and 1.85 Å; nearest metal Ga at 3.03 Å", "moved_from_there_Å": 0.08, "initial-state_shift_in_r²SCAN_eV": 0.21, "of_which_the_change_from_the_perfect_film_eV": 0.34, "shift_with_the_hole_eV": {"r²SCAN": 0.0, "LAK": -0.01, "HSE06": -0.02}}], "other_atoms_within_4_Å": {"columns": "the atom (and its neighbours), its distance from the defect in Å, its initial-state shift in r²SCAN, and the change in that from the perfect film, in eV", "rows": ["In 7 (5 O and 1 H, was 6 O) 2.21 0.12 0.62", "O 100 (In4) 2.69 0.28 0.14", "O 150 (In3) 2.71 -0.26 0.21", "O 103 (InGa2) 2.78 0.14 -0.11", "O 115 (In4) 2.80 -0.23 0.16", "O 131 (In2Ga) 2.82 0.01 -0.10", "O 127 (Ga3) 2.82 0.17 0.02", "O 148 (InGa2) 2.87 0.02 -0.03", "O 109 (In2Ga) 2.87 -0.11 0.06", "O 136 (InGa2, was In2Ga2) 2.91 -0.39 -0.19", "O 90 (InGa2) 2.91 -0.24 -0.12", "Ga 54 (4 O) 3.04 0.00 -0.12", "In 10 (4 O) 3.10 0.02 0.03", "O 121 (In3) 3.11 0.10 0.07", "Ga 48 (4 O) 3.12 -0.30 -0.06", "O 80 (In2Ga) 3.15 0.28 -0.10", "In 35 (5 O) 3.15 0.12 0.03", "Ga 61 (5 O) 3.19 -0.39 -0.09", "O 114 (InGa2) 3.40 0.01 0.00", "Ga 46 (4 O) 3.65 0.11 0.04", "O 142 (In2Ga) 3.68 -0.26 -0.15", "O 117 (InGa2) 3.72 -0.14 -0.05", "In 14 (6 O) 3.73 -0.15 -0.06", "O 139 (In2Ga) 3.78 -0.16 0.13", "Ga 62 (4 O) 3.90 0.29 -0.01", "O 144 (In3) 3.91 -0.50 -0.02", "In 0 (5 O) 3.92 0.09 -0.07", "O 105 (InGa2) 3.98 -0.11 -0.12", "In 31 (6 O) 3.98 0.62 0.06", "Ga 47 (4 O) 4.00 -0.08 0.14"]}, "initial-state_shifts_in_r²SCAN_of_the_cell's_107_O": {"mean_change_from_the_perfect_film_of_the_19_within_4_Å_eV": 0.01, "greatest_eV": {"here": 1.0, "at_the_same_sites_in_the_perfect_film": 0.99}, "number_over_+0.8_eV": {"here": 2, "at_the_same_sites_in_the_perfect_film": 1}}, "mean_seconds_for_one_hole_on_16_vCPUs,_with_the_last_two_starting_from_r²SCAN's_orbitals": {"the start in PBEsol": 358, "r²SCAN": 634, "LAK": 683, "HSE06": 3516}, "run_times": ["r²SCAN ground state, with core levels and field gradients, in VASP, 2 runs (180 to 181 atoms): 800 to 1,040 s each on 16 vCPUs (AMD EPYC).", "single points with a core hole in r²SCAN, then LAK, then HSE06, in VASP, 3 runs (181 atoms): 4,244 to 6,570 s each on 16 vCPUs (AMD EPYC, Intel Xeon).", "LAK ground state, with core levels and field gradients, in VASP (181 atoms): 913 s on 16 vCPUs (Intel Xeon).", "HSE06 ground state, with core levels and field gradients, in VASP (181 atoms): 4,337 s on 16 vCPUs (AMD EPYC)."]}